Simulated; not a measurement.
{"formula": "VIrGa", "space_group": "P-62m", "property": "Mössbauer parameters", "of": {"nucleus": "193Ir"}, "method": {"name": "r²SCAN", "program": "dft", "known_error": "These runs use the DFT code's usual PAW data, as the ground state did."}, "notes": ["The hyperfine field rests on the calculated magnetic order, leaves out its orbital and dipolar parts, which can be as large, and isn't given as a value. It has hardly been tested at this nucleus, and may be several times off.", "Spin–orbit coupling is left out, which can move the gradients at and beside Ir. In our tests it moved some heavy elements' by next to nothing, and Bi's in Bi₂Se₃ by over half.", "The gradients are those of the magnetic state, whose order, uneven filling of the orbitals or slight distortion can give a site a gradient or an asymmetry that the structure's symmetry forbids."], "caution": "The crystal's structure or ground state is in some doubt; see the notes after the results.", "values": {"sites": {"Ir1": {"isomer_shift_mm_per_s": 0.16, "quadrupole_splitting_mm_per_s": 1.3, "Vzz_1e21_V_per_m2": 8.41, "asymmetry": 0.02, "Vzz_axis": "along c (towards a neighbouring Ir)", "contact_hyperfine_field_T": null}, "Ir2": {"isomer_shift_mm_per_s": 0.77, "quadrupole_splitting_mm_per_s": 0.87, "Vzz_1e21_V_per_m2": 5.64, "asymmetry": 0.06, "Vzz_axis": "along c (towards a neighbouring Ir)", "contact_hyperfine_field_T": null}}, "mean_isomer_shift_mm_per_s": 0.57}, "structure": {"cell": {"a": 7.208, "c": 2.814}, "sites": [["V", "3f", 0.365, 0, 0], ["Ir", "1a", 0, 0, 0], ["Ir", "2d", "1/3", "2/3", 0.5], ["Ga", "3g", 0.7015, 0, 0.5]], "relaxed_in": "r²SCAN", "starting_structure": "a calculated one from the Open Quantum Materials Database"}, "ground_state": {"method": "r²SCAN", "program": "dft", "energy_above_hull_meV_per_atom": 2, "magnetic_order": "antiferromagnetic", "kind_of_order_is_decided_in_this_method": false}, "notes_on_the_results": {"notes": ["The parameters are for atoms at rest. Velocities are for the γ ray of 73 keV. The splitting has the sign of eQVzz, for the ground level's tabulated quadrupole moment Q of +751 mb (Stone, IAEA, INDC(NDS)-0833, 2021). A site's number counts its element's sites in the structure's order.", "At Ir1 the calculation gives a contact hyperfine field of size 17.4 T.", "At Ir2 the calculation gives a contact hyperfine field of zero.", "By Löwdin's projections in the DFT code, Ir1's d orbitals hold 8.02 electrons, and dxy + dx²−y² − (dxz + dyz)/2 − dz² is −0.04, with z along the axis of Vzz; Ir2's d orbitals hold 7.98 electrons, and dxy + dx²−y² − (dxz + dyz)/2 − dz² is +0.03, with z along the axis of Vzz. These counts move charge from anions to cations, so they compare only between sites with like neighbours, and to about 0.03 electron. A positive imbalance makes Vzz more positive, but uneven p orbitals, which aren't counted, often outweigh it.", "The isomer shift is against Ir metal, from the density at the nucleus by a straight line that is fitted to the measured shifts of 7 sites. So few sites make the known error itself unsure, and five of them are complex ions, which we calculated in salts of our own choice.", "The remaining notes are on the crystal's structure and ground state.", "Only some starts reach its moments, and DFT often gives such a metal moments that the real one lacks, so this one's may not be real."]}, "run_times": {"this_property": ["r²SCAN single point with electric field gradients (18 atoms, 784 k-points, spin-polarised): 5.7 min on 16 vCPUs (Intel Xeon).", "r²SCAN single point with electric field gradients on a coarser k-mesh as a check (18 atoms, 432 k-points, spin-polarised): 3.2 min on 16 vCPUs (Intel Xeon).", "r²SCAN single point (18 atoms, 480 k-points, spin-polarised): 3.9 min on 16 vCPUs (AMD EPYC).", "Together these used 3.4 vCPU-hours."]}}